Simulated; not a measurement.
{"formula": "SrCa2LaS4", "space_group": "P2/m", "property": "relaxed structure and formation energy", "method": {"name": "r²SCAN", "program": "dft", "known_error": "On compounds other than oxides and halides in our tests, it missed measured formation enthalpies by 0.06 eV per atom and volumes by 1.6% on average. Its competing phases and elements may have used any of our builds. Put on one zero, their energies agreed within 0.13 meV per atom in nine of ten, but about one magnetic run in fifty ended in another state."}, "notes": ["A learned potential took the relaxation's first steps, and DFT finished it. No distortion of lower symmetry was looked for, except any that an order of spins or orbitals brings, so the crystal may be unstable against one.", "The hull is built from a list of measured and predicted phases of these elements, in the same method. Most of those were relaxed by a learned potential and then loosely by DFT, which in a few left the potential's cell as it was.", "The states at the Fermi level are averaged over about 0.1 eV.", "A label such as Ca1 counts that element's sites, in the structure's order.", "Our list of phases has no other structure of this formula, so none was compared."], "values": {"formation_energy_eV_per_atom": -2.403, "energy_above_hull_meV_per_atom": 52, "cohesive_energy_eV_per_atom": 5.12, "band_gap_eV": 0.0, "states_at_fermi_level_per_eV_per_atom": 0.26, "unenhanced_sommerfeld_coefficient_mJ_per_K2_per_mol_of_atoms": 0.6, "density_g_per_cm3": 3.66, "volume_Å3_per_atom": 24.69, "magnetic_order": "none", "dimensions_of_bonding": 3, "is_polar": false, "nearest_neighbours_Å": {"Ca–S": 2.86, "La–S": 2.94, "Sr–S": 2.97}, "neighbours": {"Sr": "6 S at 2.97 Å [SrS₆ octahedron]", "Ca1": "6 S (4 at 2.88 and 2 at 2.89 Å) [CaS₆ octahedron]", "Ca2": "6 S at 2.86 Å [CaS₆ octahedron]", "La": "6 S (2 at 2.94 and 4 at 2.95 Å) [LaS₆ octahedron]", "S1": "3 Ca (1 at 2.86 and 2 at 2.88 Å), 2 La at 2.95 Å and 1 Sr at 2.97 Å", "S2": "3 Ca (2 at 2.86 and 1 at 2.89 Å), 1 La at 2.94 Å and 2 Sr at 2.97 Å"}, "lowest_mixture_of_other_formulas": [{"formula": "CaS", "space_group": "Fm-3m", "share_of_atoms": 0.5, "formation_energy_eV_per_atom": -2.461, "structure_is_from": "the Materials Project"}, {"formula": "LaS", "space_group": "Fm-3m", "share_of_atoms": 0.25, "formation_energy_eV_per_atom": -2.435, "structure_is_from": "the Materials Project"}, {"formula": "SrS", "space_group": "Fm-3m", "share_of_atoms": 0.25, "formation_energy_eV_per_atom": -2.464, "structure_is_from": "the Materials Project"}], "energy_above_that_mixture_meV_per_atom": 52}, "structure": {"cell": {"a": 7.129, "b": 4.109, "c": 7.151, "beta": 109.46}, "sites": [["Sr", "1a", 0, 0, 0], ["Ca", "1e", 0.5, 0.5, 0], ["Ca", "1g", 0.5, 0, 0.5], ["La", "1f", 0, 0.5, 0.5], ["S", "2m", 0.2608, 0, 0.7515], ["S", "2n", 0.2613, 0.5, 0.2576]], "relaxed_in": "r²SCAN", "before_relaxation": {"source": "a calculated one from the Alexandria database", "space_group": "P2/m", "cell": {"a": 7.139, "b": 4.119, "c": 7.163, "beta": 109.42}, "sites": [["Sr", "1a", 0, 0, 0], ["Ca", "1e", 0.5, 0.5, 0], ["Ca", "1g", 0.5, 0, 0.5], ["La", "1f", 0, 0.5, 0.5], ["S", "2m", 0.2596, 0, 0.7503], ["S", "2n", 0.2607, 0.5, 0.258]]}}, "notes_on_the_results": {"notes": ["Through its 6 S, Sr shares edges with 2 Sr, 6 Ca and 4 La, and corners with 6 Ca. Through its 6 S, Ca1 shares edges with 4 Sr, 6 Ca and 2 La, and corners with 6 La. Through its 6 S, Ca2 shares edges with 2 Sr, 6 Ca and 4 La, and corners with 6 Sr. Through its 6 S, La shares edges with 4 Sr, 6 Ca and 2 La, and corners with 6 Ca.", "The formation energy is relative to fcc Sr (ferromagnetic in r²SCAN, unlike the real metal; the moments lower that metal by about 8 meV per Sr atom), fcc Ca, double hcp La and orthorhombic S₈.", "No lower state came from starting with parallel or opposed spins."]}, "run_times": {"relaxation_and_ground_state": ["The learned potential PET-MAD, first guess at the structure, which DFT may not use (8 atoms): 15 s on 4 vCPUs (AMD EPYC).", "r²SCAN single point, 9 runs (8 atoms): from 7 s (168 k-points, light settings) to 17 s (168 k-points, spin-polarised, light settings) on 4 vCPUs (AMD EPYC), summing to 85 s.", "r²SCAN single point, 5 runs: from 8 s (8 atoms, 420 k-points) to 13 s (16 atoms, 108 k-points, spin-polarised, light settings) on 16 vCPUs (AMD EPYC), summing to 53 s.", "r²SCAN relaxation (8 atoms, 210 k-points, 4 steps): 10 s on 16 vCPUs (AMD EPYC).", "r²SCAN single point with band energies (8 atoms, 240 k-points, bands at 324 k-points): 11 s on 16 vCPUs (AMD EPYC).", "Together these used 26 vCPU-minutes."]}}